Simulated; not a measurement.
{"formula": "ScSe", "space_group": "P-6m2", "property": "plasma frequency and Fermi velocity", "method": {"name": "r²SCAN", "program": "The DFT code and BoltzTraP2 26.3.1", "known_error": "In our tests on 28 metals, its plasma frequencies missed the measured ones by 13% in the median and were mostly too high, most of all in the magnets Fe and FeSn, at 1.7 and 2.6 times the measured."}, "notes": ["BoltzTraP2 interpolated the bands from 370 irreducible k-points. The sums over the Fermi surface are at 300 K, without spin–orbit coupling. The plasma frequency is Drude's, unscreened. All electrons are taken to have one mean free path λ, which isn't calculated. Correlations that make electrons heavier are left out.", "These are the figures of the magnetic order that is given, and can change much with that order.", "The remaining notes are on the crystal's structure and ground state.", "r²SCAN can give a metal moments that are too large, or that the real one lacks, and can choose the wrong order."], "caution": "The crystal's structure or ground state is in some doubt; see the notes after the results.", "values": {"plasma_frequency_eV": 2.31, "rms_fermi_velocity_1e5_m_per_s": 3.88, "resistivity_times_mean_free_path_1e-16_ohm_m2": 37.2, "lowest_plasma_frequency_eV": 2.23, "highest_plasma_frequency_eV": 2.47, "resistivity_times_mean_free_path_along_best_axis_1e-16_ohm_m2": 32.9, "resistivity_times_mean_free_path_along_worst_axis_1e-16_ohm_m2": 39.8, "spin_polarisation_of_current_percent": 0}, "structure": {"cell": {"a": 3.668, "c": 3.56}, "sites": [["Sc", "1a", 0, 0, 0], ["Se", "1d", "1/3", "2/3", 0.5]], "relaxed_in": "r²SCAN", "starting_structure": "a calculated one from the Alexandria database"}, "ground_state": {"method": "r²SCAN", "program": "dft", "energy_above_hull_meV_per_atom": 62, "magnetic_order": "ferromagnetic"}, "notes_on_the_results": {"notes": ["The plasma frequency is 2.23 eV in the ab plane and 2.47 along c, with a root mean square of 2.31.", "The resistivity times λ is 39.8 × 10⁻¹⁶ Ω m² in the ab plane and 32.9 along c, with a harmonic mean of 37.2.", "The mean plasma frequency is 1.63 eV for the majority spin and 1.64 eV for the minority spin, which add in squares. In these sums the two spins have 0.11 and 0.17 states per eV and atom, with root-mean-square velocities of 4.32 and 3.55 × 10⁵ m/s. With one relaxation time, the current's spin polarisation is 0%.", "The remaining notes are on the crystal's structure and ground state.", "The crystal lies 62 meV per atom above another structure of this formula, one built by analogy with a form of ScTe, in space group P6_3/mmc.", "Another structure of this formula, a measured one (COD 1537916) in space group Fm-3m, lies 29 meV per atom below the crystal."]}, "run_times": {"this_property": ["r²SCAN single point with band energies, 3 runs (2 atoms, 6,480 k-points, spin-polarised): from 25 s (bands at 147 k-points) to 32 s (bands at 370 k-points) on 4 vCPUs (Intel Xeon), summing to 85 s.", "BoltzTraP2, band interpolation and Boltzmann transport, 2 runs (2 atoms, 3 bands): 6 s (370 irreducible k-points) and 7 s (147 irreducible k-points) on 4 vCPUs (Intel Xeon).", "Together these used 6.5 vCPU-minutes."]}}